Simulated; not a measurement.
{"formula": "Y3Pd12Cu", "space_group": "P4/mmm", "property": "electric field gradients and quadrupole couplings", "method": {"name": "r²SCAN", "program": "our DFT code", "known_error": "In our tests on 74 crystals, none a known magnet or with a U, 83 quadrupole couplings lay typically 10% from the measured ones, but small ones can be far off, and in four salts with nearly degenerate d orbitals Fe's Mössbauer splittings were mostly 1.6 to 3 times too large."}, "notes": ["The gradients are for atoms at rest. Vzz is the tensor's principal value of largest size. A coupling is the size of eQVzz/h, for the isotope's tabulated quadrupole moment Q (Stone, IAEA, INDC(NDS)-0833, 2021). A site's number counts its element's sites in the structure's order.", "The gradients are those of the magnetic state, whose order, uneven filling of the orbitals or slight distortion can give a site a gradient or an asymmetry that the structure's symmetry forbids. Where it makes a site's atoms differ, the largest is given. An NQR line leaves out the hyperfine field of that order, which would split it."], "caution": "Some of these results are doubtful; see the notes after them.", "structure": {"cell": {"a": 4.072, "c": 15.874}, "sites": [["Y", "1a", 0, 0, 0], ["Y", "2g", 0, 0, 0.2594], ["Pd", "1c", 0.5, 0.5, 0], ["Pd", "1d", 0.5, 0.5, 0.5], ["Pd", "2h", 0.5, 0.5, 0.2588], ["Pd", "4i", 0, 0.5, 0.1294], ["Pd", "4i", 0, 0.5, 0.3882], ["Cu", "1b", 0, 0, 0.5]], "relaxed_in": "r²SCAN", "starting_structure": "a calculated one from the Alexandria database"}, "values": {"sites": {"Y1": {"Vzz_1e21_V_per_m2": 0.25, "asymmetry": 0.0}, "Y2": {"Vzz_1e21_V_per_m2": -0.34, "asymmetry": 0.0}, "Pd1": {"Vzz_1e21_V_per_m2": -10.1, "asymmetry": 0.0, "isotope": "105Pd", "quadrupole_coupling_size_MHz": 162, "highest_NQR_line_MHz": 48.5}, "Pd2": {"Vzz_1e21_V_per_m2": 1.07, "asymmetry": 0.0, "isotope": "105Pd", "quadrupole_coupling_size_MHz": 17.0, "highest_NQR_line_MHz": 5.11}, "Pd3": {"Vzz_1e21_V_per_m2": -10.6, "asymmetry": 0.0, "isotope": "105Pd", "quadrupole_coupling_size_MHz": 170, "highest_NQR_line_MHz": 51.0}, "Pd4": {"Vzz_1e21_V_per_m2": -10.2, "asymmetry": 0.19, "isotope": "105Pd", "quadrupole_coupling_size_MHz": 163, "highest_NQR_line_MHz": 48.6}, "Pd5": {"Vzz_1e21_V_per_m2": -5.14, "asymmetry": 0.53, "isotope": "105Pd", "quadrupole_coupling_size_MHz": 82.1, "highest_NQR_line_MHz": 23.5}, "Cu": {"Vzz_1e21_V_per_m2": -0.68, "asymmetry": 0.0, "Vzz_axis": "along c", "isotope": "63Cu", "quadrupole_coupling_size_MHz": 3.6, "highest_NQR_line_MHz": 1.8}}}, "ground_state": {"method": "r²SCAN", "program": "our DFT code", "energy_above_hull_meV_per_atom": 23, "magnetic_order": "ferromagnetic", "kind_of_order_is_decided_in_this_method": false}, "notes_on_the_results": {"notes": ["By Löwdin's projections, Cu's d orbitals hold 9.77 electrons, and dxy + dx²−y² − (dxz + dyz)/2 − dz² is −0.01, with z along the axis of Vzz. These counts move charge from anions to cations, so they compare only between sites with like neighbours, and to about 0.03 electron. A positive imbalance makes Vzz more positive, but uneven p orbitals, which aren't counted, often outweigh it.", "The gradient at Pd1, Pd2, Pd3, Pd4 and Pd5 is what is left of large parts that cancel. In our repeats of gradients over 0.3 × 10²¹ V/m² that passed our other checks, our DFT code's and VASP's sizes differed by over a quarter at 3 of 36 sites of Pd and 12 of 55 of Pt.", "At Y1, Y2, Pd1, Pd2, Pd3, Pd4 and Pd5, a coarser mesh of k-points may change the gradient by up to a quarter, or by 0.04 × 10²¹ V/m² where it is small.", "The remaining notes are on the crystal's structure and ground state.", "The magnetic order is undecided, since the lowest states are too close to rank with confidence. DFT often gives a metal weak moments that the real one lacks, so this one's may not be real."]}, "run_times": {"this_property": ["Our DFT code, r²SCAN single point with electric field gradients, 2 runs (16 atoms, spin-polarised): 84 s (726 k-points) and 89 s (324 k-points) on 16 vCPUs (Intel Xeon).", "Our DFT code, r²SCAN single point (16 atoms, 768 k-points, spin-polarised): 4.0 min on 16 vCPUs (Intel Xeon).", "Together these used 1.8 vCPU-hours."]}}